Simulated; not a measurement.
{"formula": "Sc5Pt4Au", "space_group": "P4/mmm", "property": "plasma frequency and Fermi velocity", "method": {"name": "r²SCAN", "program": "The DFT code and BoltzTraP2 26.3.1", "known_error": "In our tests on 28 metals, its plasma frequencies missed the measured ones by 13% in the median and were mostly too high, most of all in the magnets Fe and FeSn, at 1.7 and 2.6 times the measured."}, "notes": ["BoltzTraP2 interpolated the bands from 1890 irreducible k-points. The sums over the Fermi surface are at 300 K, without spin–orbit coupling. The plasma frequency is Drude's, unscreened. All electrons are taken to have one mean free path λ, which isn't calculated. Correlations that make electrons heavier are left out."], "values": {"plasma_frequency_eV": 6.13, "rms_fermi_velocity_1e5_m_per_s": 6.79, "resistivity_times_mean_free_path_1e-16_ohm_m2": 9.27, "lowest_plasma_frequency_eV": 4.76, "highest_plasma_frequency_eV": 6.71, "resistivity_times_mean_free_path_along_best_axis_1e-16_ohm_m2": 8.05, "resistivity_times_mean_free_path_along_worst_axis_1e-16_ohm_m2": 13.3}, "structure": {"cell": {"a": 3.309, "c": 16.473}, "sites": [["Sc", "1a", 0, 0, 0], ["Sc", "2g", 0, 0, 0.196], ["Sc", "2g", 0, 0, 0.3928], ["Pt", "2h", 0.5, 0.5, 0.0979], ["Pt", "2h", 0.5, 0.5, 0.2948], ["Au", "1d", 0.5, 0.5, 0.5]], "relaxed_in": "r²SCAN", "starting_structure": "a calculated one from the Alexandria database"}, "ground_state": {"method": "r²SCAN", "program": "dft", "energy_above_hull_meV_per_atom": 12, "magnetic_order": "none"}, "notes_on_the_results": {"notes": ["The plasma frequency is 6.71 eV in the ab plane and 4.76 along c, with a root mean square of 6.13. On their own k-mesh, these sums have 0.56 states per eV and atom at the Fermi level.", "The resistivity times λ is 8.05 × 10⁻¹⁶ Ω m² in the ab plane and 13.3 along c, with a harmonic mean of 9.27."]}, "run_times": {"this_property": ["r²SCAN single point with band energies (10 atoms, 288 k-points, bands at 56 k-points): 19 s on 4 vCPUs (AMD EPYC).", "r²SCAN single point with band energies, 9 runs (10 atoms, 288 k-points): from 11 s (bands at 128 k-points) to 30 s (bands at 945 k-points) on 16 vCPUs (AMD EPYC), summing to 3.1 min.", "BoltzTraP2, band interpolation and Boltzmann transport, 5 runs (10 atoms, 10 bands): from 12 s (56 irreducible k-points) to 47 s (1,890 irreducible k-points) on 4 vCPUs (AMD EPYC), summing to 1.9 min.", "Together these used 59 vCPU-minutes."]}}